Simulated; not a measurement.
{"formula": "Ra3U2N6", "space_group": "I4/mmm", "property": "relaxed structure and formation energy", "method": {"name": "r²SCAN", "program": "dft", "known_error": "On compounds of Pa to Cm in our tests, with or without rVV10, it missed over 50 measured formation enthalpies by 0.07 to 0.08 eV per atom and 147 volumes by 2.2% on average."}, "notes": ["DFT took every step of the relaxation. No distortion of lower symmetry was looked for, except any that an order of spins or orbitals brings, so the crystal may be unstable against one.", "The values with spin–orbit coupling rest on a further run, with no atom moved. All the others leave it out. With Pa to Cm we haven't tested the coupling's effect on the formation energy against measurement, and it can differ much between functionals and between programs.", "The hull is built from a list of measured and predicted phases of these elements, in the same method. Most of those were relaxed by a learned potential and then loosely by DFT, which in a few left the potential's cell as it was.", "In our tests the cohesive energies of Th to Cm missed by up to 1 eV per atom.", "A label such as Ra1 counts that element's sites, in the structure's order.", "The formation energy is relative to bcc Ra, α-U and N₂ molecules.", "Our list of phases has no other structure of this formula, so none was compared.", "Nearly all the compounds of Ra from which the hull is built are copies of like elements' compounds, so a missing competing phase is likelier than usual.", "In our tests against measurement, r²SCAN bound U₂N₃ too strongly, by 0.12 to 0.15 eV per atom, though it had UN's formation energy right.", "Radium and uranium have no stable isotopes, so this crystal is radioactive."], "caution": "Some of these results are doubtful; see the notes after them.", "structure": {"cell": {"a": 4.376, "c": 22.966}, "sites": [["Ra", "2a", 0, 0, 0], ["Ra", "4e", 0, 0, 0.1864], ["U", "4e", 0, 0, 0.4027], ["N", "4e", 0, 0, 0.316], ["N", "8g", 0, 0.5, 0.0901]], "relaxed_in": "r²SCAN", "before_relaxation": {"source": "a guess, made by putting other elements into another crystal's structure, with its cell estimated from like compounds, by learned potentials and a fit to DFT's volumes", "space_group": "I4/mmm", "cell": {"a": 4.363, "c": 23.585}, "sites": [["Ra", "2a", 0, 0, 0], ["Ra", "4e", 0, 0, 0.1875], ["U", "4e", 0, 0, 0.4022], ["N", "4e", 0, 0, 0.3121], ["N", "8g", 0, 0.5, 0.0893]]}}, "values": {"formation_energy_eV_per_atom": -1.111, "energy_above_hull_meV_per_atom": 33, "cohesive_energy_eV_per_atom": 5.12, "band_gap_eV": 0.0, "states_at_fermi_level_per_eV_per_atom": 0.2, "unenhanced_sommerfeld_coefficient_mJ_per_K2_per_mol_of_atoms": 0.46, "density_g_per_cm3": 9.35, "volume_Å3_per_atom": 19.99, "magnetic_order": "none", "formation_energy_with_spin_orbit_eV_per_atom": -1.153, "band_gap_with_spin_orbit_eV": 0.0, "states_at_fermi_level_with_spin_orbit_per_eV_per_atom": 0.26, "dimensions_of_bonding": 3, "is_polar": false, "nearest_neighbours_Å": {"U–N": 1.99, "Ra–N": 2.98}, "neighbours": {"Ra1": "8 N at 3.01 Å [distorted RaN₈ cube]", "Ra2": "9 N (1 at 2.98, 4 at 3.09 and 4 at 3.11 Å)", "U": "5 N (1 at 1.99 and 4 at 2.19 Å) [UN₅ square pyramid]", "N1": "1 U at 1.99 Å and 5 Ra (1 at 2.98 and 4 at 3.09 Å)", "N2": "2 U at 2.19 Å (171° apart) and 4 Ra (2 at 3.01 and 2 at 3.11 Å)"}, "shortest_distances_of_other_pairs_Å": {"Ra–U": 3.71}, "lowest_mixture_of_other_formulas": [{"formula": "Ra3U4N9", "space_group": "R-3m", "share_of_atoms": 0.612, "formation_energy_eV_per_atom": -1.397, "structure_is_by_analogy": true}, {"formula": "Ra4UN4", "space_group": "C2/m", "share_of_atoms": 0.258, "formation_energy_eV_per_atom": -0.851, "structure_is_by_analogy": true}, {"formula": "RaN2", "space_group": "C2/c", "share_of_atoms": 0.129, "formation_energy_eV_per_atom": -0.538, "structure_is_by_analogy": true}], "energy_above_that_mixture_meV_per_atom": 33}, "notes_on_the_results": {"notes": ["The states at the Fermi level are averaged over about 0.1 eV. Its bands overlap so little that this average may be what gives it most of them, so they and the Sommerfeld coefficient are only rough.", "Through its 8 N, Ra1 shares faces with 2 Ra, edges with 4 Ra and 8 U, and corners with 8 Ra. Through its 9 N, Ra2 shares faces with 5 Ra and 4 U, edges with 4 Ra, and corners with 8 Ra and 1 U. Through its 5 N, U shares faces with 4 Ra, edges with 4 Ra, and corners with 1 Ra and 4 U (U–N–U 171°).", "The relaxed crystal is itself among the listed phases, one built by analogy with a form of Ba₃U₂N₆.", "No lower state came from starting with parallel or opposed spins.", "It has no gap, as the valence and conduction bands overlap, by at least 0.10 eV. DFT can miss strong correlation in the 5f bands of uranium, so the real states at the Fermi level may be quite different.", "With spin–orbit coupling it has no gap, as the valence and conduction bands overlap by at least 0.10 eV. Without it there is none, as they overlap by at least 0.10 eV. The two overlaps come from different k-points, so a change in them needn't all be the coupling's.", "Its bands, in r²SCAN, touch or overlap only slightly, and that functional can close a real gap."]}, "run_times": {"relaxation_and_ground_state": ["r²SCAN single point, 7 runs (11 atoms): from 23 s (144 k-points, light settings) to 2.0 min (144 k-points, spin-polarised, light settings) on 4 vCPUs (Intel Xeon), summing to 6.6 min.", "r²SCAN single point, 4 runs (22 atoms, spin-polarised, light settings): from 51 s to 69 s (both of those: 72 k-points) on 16 vCPUs, summing to 4.1 min.", "r²SCAN relaxation (11 atoms, 243 k-points, 8 steps): 67 s on 16 vCPUs (Intel Xeon).", "r²SCAN single point with band energies, 2 runs (11 atoms, 243 k-points): 27 s (bands at 127 k-points) and 41 s (bands at 313 k-points) on 16 vCPUs (Intel Xeon).", "r²SCAN single point with band energies, 2 runs (11 atoms, 243 k-points): 31 s (bands at 17 k-points) and 40 s (bands at 15 k-points) on 4 vCPUs (Intel Xeon).", "r²SCAN single point with density of states (11 atoms, 147 k-points, 1,176-point k-mesh for the density of states): 13 s on 16 vCPUs (Intel Xeon).", "r²SCAN+SOC single point with density of states (11 atoms, 147 k-points, 1,176-point k-mesh for the density of states): 2.1 min on 16 vCPUs (Intel Xeon).", "r²SCAN+SOC single point with band energies (11 atoms, 147 k-points, bands at 10 k-points): 95 s on 16 vCPUs (Intel Xeon).", "Together these used 3.3 vCPU-hours."]}}